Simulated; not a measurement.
{"formula": "C4H8CuN2O6", "space_group": "P2_1/c", "property": "magnetic ground state among collinear orders", "method": {"name": "r²SCAN+U+rVV10 (U = 3 eV on Cu)", "program": "dft", "known_error": "It can choose the wrong order, or give one to a crystal that really has none, and on three antiferromagnets of divalent Cu in our tests, r²SCAN with a U made the strongest coupling 1.3 to 1.9 times the measured one. Its competing phases and elements may have used one too. Put on one zero, their energies agreed within 0.13 meV per atom in nine of ten, but about one magnetic run in fifty ended in another state."}, "notes": ["The moments are spins alone, and a site's is that within a sphere whose radius is about 0.4 of its atom's shortest bond.", "A label such as O1 counts that element's sites, in the structure's order.", "In our tests on ten oxides and oxychlorides of divalent Cu, the gap in r²SCAN with a U missed measured ones by 0.4 eV on average, and was from 1.0 too narrow to 0.4 too wide."], "caution": "Some of these results are doubtful; see the notes after them.", "structure": {"cell": {"a": 7.597, "b": 7.835, "c": 7.905, "beta": 113.49}, "sites": [["N", "4e", 0.3689, 0.0916, 0.758], ["H", "4e", 0.0933, 0.7242, 0.8212], ["H", "4e", 0.2635, 0.1362, 0.6397], ["H", "4e", 0.336, 0.0389, 0.8601], ["H", "4e", 0.4226, 0.6766, 0.8241], ["Cu", "2a", 0, 0, 0], ["C", "4e", 0.0135, 0.204, 0.2927], ["C", "4e", 0.4486, 0.6181, 0.7094], ["O", "4e", 0.0739, 0.2334, 0.9528], ["O", "4e", 0.0726, 0.0637, 0.2588], ["O", "4e", 0.313, 0.5812, 0.5621]], "relaxed_in": "r²SCAN+U+rVV10 (U = 3 eV on Cu)", "starting_structure": "a measured one from the Crystallography Open Database"}, "values": {"magnetic_order": "antiferromagnetic", "kind_of_order_is_decided_in_this_method": true, "net_moment_μB_per_formula_unit": 0.0, "site_moments_μB": {"Cu": [0.73, -0.73], "O1": [0.04, -0.04], "O2": [0.04, -0.04]}, "list_of_orders": [{"order": "spins opposed in all of the Cu–Cu pairs at 5.57 Å and all at 7.60 Å", "energy_meV_per_magnetic_atom": -14.0}, {"order": "the ground state's order (spins opposed in all of the Cu–Cu pairs at 5.57 Å and none at 7.60 Å)", "energy_meV_per_magnetic_atom": -14.0}, {"order": "spins opposed in half of the Cu–Cu pairs at 5.57 Å and all at 7.60 Å", "energy_meV_per_magnetic_atom": -7.1}, {"order": "spins opposed in half of the Cu–Cu pairs at 5.57 Å and none at 7.60 Å", "energy_meV_per_magnetic_atom": -7.1}, {"order": "parallel spins", "energy_meV_per_magnetic_atom": 0}]}, "ground_state": {"method": "r²SCAN+U+rVV10", "program": "dft", "energy_above_hull_meV_per_atom": 151}, "notes_on_the_results": {"notes": ["By their coarse meshes of k-points, the list's energies can be several meV off.", "The lowest calculated mixture of competing phases rests on the fitted energy of Cu, with which that metal's compounds are usually off by 0.1 eV for each of its atoms, and seldom by over 0.3. Alloys and other metal-rich compounds of Cu are left out in r²SCAN+U+rVV10, and one of them might lower the mixture.", "Spins are opposed in all of the Cu–Cu pairs at 5.56 Å and in none at 7.60 Å. The spins form alternating (010) layers, 3.9 Å apart.", "This is the lowest state found from seven collinear starts. The list's distances and energies, per Cu, are from rougher runs with fewer k-points, on the structure relaxed from parallel spins. With the two compared states relaxed and with the full k-points, this state lies 14.1 meV per Cu below parallel spins. The list leaves out further states, from 0.0 up.", "The electrons with a U may settle in several states, and this is the lowest that a search found in this cell."]}}